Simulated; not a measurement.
{"formula": "Cr2Ti6O15", "space_group": "P-1", "property": "magnetic ground state among collinear orders", "method": {"name": "r²SCAN+U (U = 1 eV on Cr and 1.4 eV on Ti)", "program": "dft", "known_error": "On oxides and halides with a U in our tests, it told rightly whether a magnet has a net moment or is an antiferromagnet in 158 of 184, missed measured ordered moments by 0.3 μB on average, and gave an order to 10 of 11 that really have none. Its competing phases and elements may have used any of our builds. Put on one zero, their energies agreed within 0.13 meV per atom in nine of ten, but about one magnetic run in fifty ended in another state."}, "notes": ["The moments are spins alone, and a site's is that within a sphere whose radius is about 0.4 of its atom's shortest bond.", "A label such as Cr1 counts that element's sites, in the structure's order.", "In our tests on oxides, the gap in r²SCAN with a U missed measured ones by 0.5 eV on average, and was about as often too wide as too narrow."], "caution": "Some of these results are doubtful; see the notes after them.", "values": {"magnetic_order": "antiferromagnetic", "kind_of_order_is_decided_in_this_method": true, "net_moment_μB_per_formula_unit": 0.0, "site_moments_μB": {"Cr1": [2.37, -2.37], "Cr2": [2.36, -2.36]}, "list_of_orders": [{"order": "the ground state's order (spins opposed in all of the Cr1–Cr2 pairs at 2.67 Å, all of the Cr1–Cr1 pairs at 3.07 Å, all of the Cr2–Cr2 pairs at 3.09 Å and none of the Cr1–Cr1 pairs at 11.82 Å)", "energy_meV_per_magnetic_atom": -21}, {"order": "spins opposed in all of the Cr1–Cr2 pairs at 2.67 Å, all of the Cr1–Cr1 pairs at 3.07 Å, all of the Cr2–Cr2 pairs at 3.09 Å and all of the Cr1–Cr1 pairs at 11.82 Å", "energy_meV_per_magnetic_atom": -21}, {"order": "spins opposed in all of the Cr1–Cr2 pairs at 2.67 Å, none of the Cr1–Cr1 pairs at 3.07 Å, all of the Cr2–Cr2 pairs at 3.09 Å and all of the Cr1–Cr1 pairs at 11.82 Å", "energy_meV_per_magnetic_atom": -20}, {"order": "parallel spins", "energy_meV_per_magnetic_atom": 0}]}, "structure": {"cell": {"a": 5.465, "b": 7.156, "c": 13.34, "alpha": 100.53, "beta": 97.27, "gamma": 108.55}, "sites": [["Cr", "2i", 0.2017, 0.2151, 0.0414], ["Cr", "2i", 0.2122, 0.7134, 0.0397], ["Ti", "2i", 0.1465, 0.9619, 0.8215], ["Ti", "2i", 0.1647, 0.4732, 0.8315], ["Ti", "2i", 0.1644, 0.6003, 0.4318], ["Ti", "2i", 0.1772, 0.1056, 0.4382], ["Ti", "2i", 0.4952, 0.6906, 0.6977], ["Ti", "2i", 0.4966, 0.1864, 0.7001], ["O", "2i", 0.0715, 0.8475, 0.4767], ["O", "2i", 0.0833, 0.2352, 0.8918], ["O", "2i", 0.0856, 0.4518, 0.0821], ["O", "2i", 0.1234, 0.0201, 0.6877], ["O", "2i", 0.1443, 0.6438, 0.2903], ["O", "2i", 0.1918, 0.9423, 0.9726], ["O", "2i", 0.1944, 0.5677, 0.5747], ["O", "2i", 0.2206, 0.1768, 0.1825], ["O", "2i", 0.2348, 0.7317, 0.7796], ["O", "2i", 0.2656, 0.3595, 0.3906], ["O", "2i", 0.4, 0.4357, 0.7429], ["O", "2i", 0.4166, 0.0566, 0.3478], ["O", "2i", 0.4283, 0.6369, 0.948], ["O", "2i", 0.468, 0.2256, 0.5561], ["O", "2i", 0.4892, 0.8515, 0.1619]], "relaxed_in": "r²SCAN+U (U = 1 eV on Cr and 1.4 eV on Ti)", "starting_structure": "a calculated one from the Open Quantum Materials Database"}, "ground_state": {"method": "r²SCAN+U", "program": "dft", "energy_above_hull_meV_per_atom": 25}, "notes_on_the_results": {"notes": ["By their coarse meshes of k-points, the list's energies can be several meV off.", "Spins are opposed in all of the Cr1–Cr2 pairs at 2.62 Å and in all of the Cr1–Cr1 pairs at 3.06 Å. The spins form (100) layers 2.1 to 3.0 Å apart, two up and two down.", "This is the lowest state found from 36 collinear starts. The list's distances and energies, per Cr, are from rougher runs with fewer k-points, on the structure relaxed from parallel spins. With the two compared states relaxed and with the full k-points, this state lies 28 meV per Cr below parallel spins. The list leaves out further states, from −20 up."]}}